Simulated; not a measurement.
{"material": "amorphous Ti₀.₈Ho₀.₂O₁.₉ on Si", "family": "amorphous insulators on silicon, germanium and other cubic channels", "design": {"channel": "Si", "host": "Ti", "guest": "Ho", "share": 0.2, "nitrogen": 0}, "what": "one periodic stack of amorphous Ti₀.₈Ho₀.₂O₁.₉ and Si(001), with two interfaces", "formula": "Ho8Ti32O92Si88", "method": "A stack is periodic, with two abrupt interfaces on Si(001), and has no native oxide, interlayer, hydrogen or fixed charge. The insulator has just enough extra anions to take the electrons of the faces' cut bonds. The insulator was melted and quenched between the faces by the learned potential PET-MAD, with every mass set to 25 u, under restraints that keep the channel whole, its back bonds free of anions, the anions apart and the film unpolarised. Then r²SCAN relaxed it for up to about eight steps at one k-point, with the channel's inner planes held, and lined up the two sides by the potentials at their atoms. The insulator's edges are medians over 6 cells of the glass alone, which PET-MAD quenched and r²SCAN relaxed. They are from PBE0 with 1/ε∞ of exact exchange, in one snapshot of PET-MAD's zero-point and 300 K vibrations. The channel's edges are HSE06's at r²SCAN's lattice, with the valence edge raised as spin–orbit coupling raises r²SCAN's. The code is our DFT code, but for the channel's lattice and spin–orbit shift and the glass's ε∞, which are VASP's.", "check_against_measurements": {"summary": "This method failed its check, against internal photoemission from one group on 12 channels and photoemission from seven groups on silicon. Between channels, a change in the insulator's conduction edge over the channel's valence edge was 0.68 eV off (root mean square), where 0.5 was allowed and predicting no change gives 0.70. A change of insulator was 0.69 eV off for electrons, against 0.64, and 0.87 for holes, against 0.92. Without silica, both were about twice as far off as predicting no change. Against internal photoemission, the conduction edges of insulators other than silica lay 0.5 eV too low on silicon, on average, and 0.5 eV too high on germanium. Barriers for holes were 0.7 eV too high on average, and Al₂O₃'s and HfO₂'s on silicon 0.9 to 2.3 eV too high. Nine of the alloy channels weren't compared, SiGe among them. The channel's gap, which the barrier for electrons subtracts, is unchecked, as are the density, the permittivity and the bonds.", "properties": {}}, "known_limit": "Where our DFT code holds a lanthanide's 4f shell in the core, it uses pslibrary's PAW files with an added f projector. That projector was set by agreement with VASP, so a repeat in VASP isn't wholly independent.", "caveats": ["The potential feels no long-range field, and it sets where the ions near the interface end up, and so the interface's dipole. Melting eight pairs again in r²SCAN moved their mean barriers by up to 0.7 eV, and the standard errors leave that out.", "A stack has a gap if r²SCAN gives it over 0.3 eV at its one k-point. The others are averaged in, and the mean is unsound if they are the majority.", "The learned potential treated Ho as Y. DFT has Ho with its 4f shell in the core, so the edges leave out any 4f levels.", "By our own rule, a cell is partly crystallised if its cations' strongest Bragg peak is over half a perfect crystal's. Glassy ones have 0.15 to 0.4 of it, and some lie between.", "The hybrid's gaps of these glasses can miss those of real films by about 2 eV either way. Silica's is 9.9 eV against a measured 8.9 (Afanas'ev and Stesmans, 2000)."], "against_photoemission": "This very pair wasn't compared. In the check's TiO₂ on Si, the barrier for holes is 1.13 eV above one group's measured value. This design may miss by another amount.", "this_stack": {"electron_barrier_ev": null, "hole_barrier_ev": null, "r2scan_gap_at_one_k_point_ev": 0.148}, "mean_of_all_stacks": {"electron_barrier_ev": null, "hole_barrier_ev": null, "percent_with_a_gap": 20.0}, "partly_crystallised": false, "strongest_bragg_peak_of_the_cations": 0.257, "mean_atom_of_the_channel_faces": {"bonds_to_insulator_anions": 2.0, "bonds_to_insulator_cations": 0.0, "bonds_along_the_face": 0.0, "share_with_under_four_bonds": 0.062}, "largest_force_left_ev_angstrom": 0.107, "quench_ps": 14.4, "structure_from_learned_potential": {"lattice_angstrom": [[10.88, 0.0, 0.0], [0.0, 10.88, 0.0], [0.0, 0.0, 30.449]], "sites_fractional": [["Si", 0.9587, 0.971, 0.4298], ["Si", 0.2685, 0.259, 0.45], ["Si", 0.9638, 0.4575, 0.4554], ["Si", 0.2611, 0.7609, 0.4548], ["Si", 0.5297, 0.0414, 0.4433], ["Si", 0.7321, 0.262, 0.4477], ["Si", 0.4602, 0.4869, 0.4496], ["Si", 0.7708, 0.7652, 0.4486], ["Si", 0.12, 0.3711, 0.4079], ["Si", 0.3714, 0.1254, 0.4008], ["Si", 0.1262, 0.8639, 0.4036], ["Si", 0.3672, 0.6331, 0.4031], ["Si", 0.6148, 0.3894, 0.4035], ["Si", 0.8669, 0.1402, 0.401], ["Si", 0.6216, 0.8717, 0.4058], ["Si", 0.8781, 0.6169, 0.4068], ["Si", 0.0052, 0.2517, 0.3579], ["Si", 0.247, 0.9966, 0.3584], ["Si", 0.9969, 0.7427, 0.3585], ["Si", 0.2435, 0.4992, 0.36], ["Si", 0.4985, 0.2538, 0.3577], ["Si", 0.7483, 0.996, 0.3585], ["Si", 0.4999, 0.7495, 0.3587], ["Si", 0.7491, 0.5037, 0.3589], ["Si", 0.125, 0.125, 0.3126], ["Si", 0.375, 0.375, 0.3126], ["Si", 0.125, 0.625, 0.3126], ["Si", 0.375, 0.875, 0.3126], ["Si", 0.625, 0.125, 0.3126], ["Si", 0.875, 0.375, 0.3126], ["Si", 0.625, 0.625, 0.3126], ["Si", 0.875, 0.875, 0.3126], ["Si", 0.0, 0.0, 0.268], ["Si", 0.25, 0.25, 0.268], ["Si", 0.0, 0.5, 0.268], ["Si", 0.25, 0.75, 0.268], ["Si", 0.5, 0.0, 0.268], ["Si", 0.75, 0.25, 0.268], ["Si", 0.5, 0.5, 0.268], ["Si", 0.75, 0.75, 0.268], ["Si", 0.125, 0.375, 0.2233], ["Si", 0.375, 0.125, 0.2233], ["Si", 0.125, 0.875, 0.2233], ["Si", 0.375, 0.625, 0.2233], ["Si", 0.625, 0.375, 0.2233], ["Si", 0.875, 0.125, 0.2233], ["Si", 0.625, 0.875, 0.2233], ["Si", 0.875, 0.625, 0.2233], ["Si", 0.0, 0.25, 0.1787], ["Si", 0.25, 0.0, 0.1787], ["Si", 0.0, 0.75, 0.1787], ["Si", 0.25, 0.5, 0.1787], ["Si", 0.5, 0.25, 0.1787], ["Si", 0.75, 0.0, 0.1787], ["Si", 0.5, 0.75, 0.1787], ["Si", 0.75, 0.5, 0.1787], ["Si", 0.125, 0.125, 0.134], ["Si", 0.375, 0.375, 0.134], ["Si", 0.125, 0.625, 0.134], ["Si", 0.375, 0.875, 0.134], ["Si", 0.625, 0.125, 0.134], ["Si", 0.875, 0.375, 0.134], ["Si", 0.625, 0.625, 0.134], ["Si", 0.875, 0.875, 0.134], ["Si", 0.001, 0.0001, 0.0873], ["Si", 0.2467, 0.2507, 0.0894], ["Si", 0.0022, 0.5007, 0.0889], ["Si", 0.2473, 0.7507, 0.0879], ["Si", 0.5024, 0.0009, 0.0893], ["Si", 0.7473, 0.2496, 0.0878], ["Si", 0.5061, 0.4992, 0.089], ["Si", 0.747, 0.7502, 0.0892], ["Si", 0.1256, 0.3754, 0.0429], ["Si", 0.3742, 0.1264, 0.0464], ["Si", 0.1233, 0.8745, 0.0401], ["Si", 0.3838, 0.6286, 0.0463], ["Si", 0.6268, 0.3763, 0.0408], ["Si", 0.8719, 0.124, 0.0427], ["Si", 0.6244, 0.8753, 0.0435], ["Si", 0.8721, 0.6236, 0.0457], ["Si", 0.9778, 0.2688, 0.9991], ["Si", 0.2749, 0.9862, 0.9993], ["Si", 0.9692, 0.765, 0.9986], ["Si", 0.2798, 0.4852, 0.0037], ["Si", 0.4726, 0.2706, 0.0006], ["Si", 0.7678, 0.9768, 0.9977], ["Si", 0.4796, 0.7731, 0.9981], ["Si", 0.7759, 0.4832, 0.9971], ["O", 0.0641, 0.3804, 0.7644], ["O", 0.614, 0.2766, 0.5848], ["O", 0.5701, 0.3153, 0.727], ["O", 0.0304, 0.8588, 0.6223], ["Ti", 0.7447, 0.3149, 0.7307], ["O", 0.79, 0.806, 0.5842], ["Ho", 0.7231, 0.428, 0.6209], ["O", 0.3205, 0.8778, 0.4785], ["O", 0.8974, 0.9459, 0.6925], ["O", 0.3587, 0.224, 0.7148], ["Ti", 0.8688, 0.847, 0.6406], ["O", 0.9224, 0.065, 0.7642], ["O", 0.8259, 0.5436, 0.5632], ["O", 0.4594, 0.5499, 0.4993], ["O", 0.3944, 0.7524, 0.7453], ["O", 0.2425, 0.5212, 0.7867], ["O", 0.6481, 0.1299, 0.4364], ["O", 0.9041, 0.7434, 0.7517], ["O", 0.2603, 0.896, 0.5972], ["Ho", 0.3268, 0.0046, 0.5328], ["O", 0.5695, 0.8508, 0.6425], ["O", 0.661, 0.7816, 0.7309], ["O", 0.2321, 0.1983, 0.4973], ["O", 0.6136, 0.5809, 0.5941], ["O", 0.238, 0.0551, 0.9538], ["O", 0.0662, 0.3269, 0.583], ["O", 0.8388, 0.9075, 0.816], ["O", 0.0246, 0.204, 0.9542], ["Ti", 0.1925, 0.8833, 0.8475], ["O", 0.5099, 0.5409, 0.7673], ["Ti", 0.5022, 0.6948, 0.6143], ["O", 0.9027, 0.2547, 0.7087], ["Ho", 0.2792, 0.9313, 0.7536], ["O", 0.7528, 0.5974, 0.7823], ["O", 0.8706, 0.8719, 0.9846], ["Ti", 0.9886, 0.8929, 0.7433], ["O", 0.3567, 0.6409, 0.5875], ["O", 0.5233, 0.3955, 0.6491], ["O", 0.7651, 0.9943, 0.6308], ["O", 0.7107, 0.6801, 0.8583], ["O", 0.8232, 0.2427, 0.6335], ["Ti", 0.8349, 0.1071, 0.6705], ["O", 0.1625, 0.0967, 0.5679], ["O", 0.5695, 0.7804, 0.5633], ["O", 0.6882, 0.0449, 0.5486], ["O", 0.3103, 0.9954, 0.8295], ["O", 0.7378, 0.4778, 0.7042], ["Ti", 0.9971, 0.4922, 0.5665], ["O", 0.3685, 0.7798, 0.6567], ["Ti", 0.4668, 0.2615, 0.618], ["Ti", 0.3184, 0.5731, 0.5329], ["Ti", 0.2338, 0.2657, 0.5609], ["O", 0.4936, 0.0633, 0.4951], ["O", 0.3727, 0.3664, 0.4568], ["Ho", 0.1816, 0.7112, 0.6368], ["O", 0.4073, 0.2108, 0.5573], ["O", 0.6759, 0.2684, 0.499], ["Ti", 0.9722, 0.0478, 0.8285], ["O", 0.8345, 0.704, 0.6673], ["Ti", 0.7621, 0.2932, 0.8558], ["O", 0.5407, 0.6296, 0.6771], ["Ti", 0.51, 0.7918, 0.7039], ["Ti", 0.5893, 0.176, 0.5357], ["Ti", 0.9919, 0.3079, 0.6396], ["Ti", 0.5012, 0.4743, 0.706], ["Ti", 0.136, 0.1378, 0.9161], ["O", 0.4672, 0.6439, 0.8409], ["O", 0.0839, 0.9218, 0.7982], ["Ho", 0.101, 0.3862, 0.8377], ["O", 0.0085, 0.4886, 0.5048], ["Ti", 0.5122, 0.1474, 0.7178], ["O", 0.8369, 0.1279, 0.8475], ["Ti", 0.4004, 0.9498, 0.6387], ["Ti", 0.7203, 0.675, 0.5543], ["Ti", 0.615, 0.5603, 0.8179], ["Ti", 0.616, 0.1282, 0.9176], ["Ti", 0.1761, 0.4757, 0.7263], ["O", 0.7094, 0.0236, 0.9517], ["O", 0.0771, 0.0095, 0.8776], ["O", 0.8723, 0.8786, 0.4584], ["O", 0.4443, 0.9607, 0.7054], ["O", 0.0239, 0.1223, 0.6457], ["O", 0.2584, 0.769, 0.8095], ["O", 0.2621, 0.4222, 0.5417], ["O", 0.2877, 0.2691, 0.6229], ["O", 0.573, 0.9086, 0.8231], ["O", 0.7027, 0.1304, 0.7132], ["O", 0.4965, 0.1287, 0.6522], ["Ho", 0.7162, 0.058, 0.7903], ["O", 0.7627, 0.2777, 0.7862], ["O", 0.9536, 0.694, 0.8471], ["O", 0.0038, 0.6945, 0.9517], ["O", 0.4756, 0.9891, 0.585], ["O", 0.7293, 0.7062, 0.4951], ["O", 0.5998, 0.1555, 0.8514], ["O", 0.1228, 0.3375, 0.6832], ["O", 0.3404, 0.4742, 0.7058], ["O", 0.7485, 0.5497, 0.9515], ["O", 0.8836, 0.38, 0.986], ["O", 0.225, 0.6607, 0.493], ["Ti", 0.7696, 0.6548, 0.7217], ["O", 0.2541, 0.0404, 0.6581], ["Ti", 0.0264, 0.2127, 0.7531], ["O", 0.507, 0.0926, 0.7734], ["Ti", 0.1284, 0.0066, 0.6162], ["O", 0.2389, 0.568, 0.9619], ["O", 0.2184, 0.7859, 0.8961], ["O", 0.8993, 0.3901, 0.8603], ["O", 0.7252, 0.2573, 0.912], ["O", 0.6478, 0.4255, 0.8465], ["Ti", 0.3606, 0.6387, 0.7917], ["Ho", 0.8723, 0.5659, 0.897], ["Ho", 0.5515, 0.7861, 0.8859], ["O", 0.0544, 0.1924, 0.8142], ["O", 0.514, 0.2018, 0.956], ["O", 0.8528, 0.3588, 0.4582], ["O", 0.3726, 0.8768, 0.9884], ["O", 0.1257, 0.8591, 0.7151], ["O", 0.1019, 0.6039, 0.5826], ["O", 0.1517, 0.122, 0.732], ["Ti", 0.1489, 0.6508, 0.9223], ["O", 0.4997, 0.9903, 0.8984], ["O", 0.3724, 0.3764, 0.9867], ["Ti", 0.2306, 0.202, 0.6814], ["O", 0.1257, 0.5979, 0.6958], ["Ti", 0.8352, 0.7399, 0.8143], ["O", 0.1924, 0.2592, 0.8852], ["Ti", 0.6441, 0.9284, 0.5875], ["Ti", 0.4809, 0.0337, 0.8401], ["O", 0.5313, 0.7291, 0.9518], ["O", 0.9292, 0.4562, 0.6303], ["O", 0.0896, 0.534, 0.8885]]}, "structure_after_r2scan": {"lattice_angstrom": [[10.88, 0.0, 0.0], [0.0, 10.88, 0.0], [0.0, 0.0, 30.449]], "sites_fractional": [["Si", 0.9576, 0.967, 0.4295], ["Si", 0.2697, 0.2614, 0.4487], ["Si", 0.964, 0.4563, 0.4539], ["Si", 0.2614, 0.7609, 0.4531], ["Si", 0.5288, 0.0405, 0.4418], ["Si", 0.7363, 0.2579, 0.4454], ["Si", 0.4634, 0.4855, 0.4475], ["Si", 0.7706, 0.7636, 0.4472], ["Si", 0.1204, 0.3722, 0.4078], ["Si", 0.37, 0.125, 0.4006], ["Si", 0.1256, 0.8625, 0.4034], ["Si", 0.3692, 0.6329, 0.4027], ["Si", 0.6167, 0.3874, 0.4032], ["Si", 0.8702, 0.1376, 0.4001], ["Si", 0.6205, 0.8697, 0.4057], ["Si", 0.8778, 0.6156, 0.4065], ["Si", 0.0061, 0.2519, 0.3574], ["Si", 0.2465, 0.996, 0.358], ["Si", 0.9954, 0.7416, 0.358], ["Si", 0.2441, 0.4998, 0.3597], ["Si", 0.4983, 0.2537, 0.3575], ["Si", 0.7471, 0.9945, 0.3582], ["Si", 0.5001, 0.749, 0.3579], ["Si", 0.7486, 0.5026, 0.3583], ["Si", 0.125, 0.125, 0.3126], ["Si", 0.375, 0.375, 0.3126], ["Si", 0.125, 0.625, 0.3126], ["Si", 0.375, 0.875, 0.3126], ["Si", 0.625, 0.125, 0.3126], ["Si", 0.875, 0.375, 0.3126], ["Si", 0.625, 0.625, 0.3126], ["Si", 0.875, 0.875, 0.3126], ["Si", 0.0, 0.0, 0.268], ["Si", 0.25, 0.25, 0.268], ["Si", 0.0, 0.5, 0.268], ["Si", 0.25, 0.75, 0.268], ["Si", 0.5, 0.0, 0.268], ["Si", 0.75, 0.25, 0.268], ["Si", 0.5, 0.5, 0.268], ["Si", 0.75, 0.75, 0.268], ["Si", 0.125, 0.375, 0.2233], ["Si", 0.375, 0.125, 0.2233], ["Si", 0.125, 0.875, 0.2233], ["Si", 0.375, 0.625, 0.2233], ["Si", 0.625, 0.375, 0.2233], ["Si", 0.875, 0.125, 0.2233], ["Si", 0.625, 0.875, 0.2233], ["Si", 0.875, 0.625, 0.2233], ["Si", 0.0, 0.25, 0.1787], ["Si", 0.25, 0.0, 0.1787], ["Si", 0.0, 0.75, 0.1787], ["Si", 0.25, 0.5, 0.1787], ["Si", 0.5, 0.25, 0.1787], ["Si", 0.75, 0.0, 0.1787], ["Si", 0.5, 0.75, 0.1787], ["Si", 0.75, 0.5, 0.1787], ["Si", 0.125, 0.125, 0.134], ["Si", 0.375, 0.375, 0.134], ["Si", 0.125, 0.625, 0.134], ["Si", 0.375, 0.875, 0.134], ["Si", 0.625, 0.125, 0.134], ["Si", 0.875, 0.375, 0.134], ["Si", 0.625, 0.625, 0.134], ["Si", 0.875, 0.875, 0.134], ["Si", 0.0016, 0.9992, 0.0875], ["Si", 0.2477, 0.2503, 0.0892], ["Si", 0.0027, 0.5003, 0.0888], ["Si", 0.248, 0.7505, 0.0879], ["Si", 0.5027, 0.0009, 0.0892], ["Si", 0.7472, 0.2498, 0.0878], ["Si", 0.5063, 0.4991, 0.0888], ["Si", 0.7478, 0.7498, 0.089], ["Si", 0.1266, 0.3756, 0.0426], ["Si", 0.3757, 0.1267, 0.0458], ["Si", 0.1244, 0.8747, 0.0396], ["Si", 0.3844, 0.629, 0.046], ["Si", 0.6283, 0.3772, 0.0401], ["Si", 0.8728, 0.1239, 0.0433], ["Si", 0.6247, 0.8751, 0.0433], ["Si", 0.8733, 0.6235, 0.0452], ["Si", 0.9782, 0.2682, 0.0001], ["Si", 0.2769, 0.9861, 0.9994], ["Si", 0.97, 0.7655, 0.9986], ["Si", 0.2811, 0.4851, 0.0038], ["Si", 0.4737, 0.2715, 0.0004], ["Si", 0.7702, 0.9768, 0.9988], ["Si", 0.4805, 0.7734, 0.998], ["Si", 0.7787, 0.4837, 0.9966], ["O", 0.0665, 0.3852, 0.7636], ["O", 0.6134, 0.2761, 0.582], ["O", 0.5725, 0.3082, 0.7255], ["O", 0.0306, 0.8568, 0.6212], ["Ti", 0.7461, 0.3114, 0.729], ["O", 0.7891, 0.7976, 0.5835], ["Ho", 0.722, 0.4219, 0.6176], ["O", 0.3179, 0.8761, 0.4794], ["O", 0.8961, 0.9402, 0.6917], ["O", 0.3644, 0.2047, 0.7183], ["Ti", 0.8702, 0.8408, 0.6393], ["O", 0.9298, 0.0675, 0.7622], ["O", 0.8219, 0.5336, 0.5623], ["O", 0.4664, 0.5486, 0.4979], ["O", 0.3952, 0.7511, 0.7435], ["O", 0.2487, 0.5233, 0.7846], ["O", 0.6482, 0.1265, 0.4351], ["O", 0.9099, 0.7427, 0.7515], ["O", 0.2576, 0.8962, 0.5958], ["Ho", 0.3261, 0.006, 0.5313], ["O", 0.5687, 0.8429, 0.6401], ["O", 0.6625, 0.7665, 0.7256], ["O", 0.2322, 0.2019, 0.4971], ["O", 0.6112, 0.5759, 0.5927], ["O", 0.242, 0.0561, 0.9534], ["O", 0.0676, 0.3263, 0.5835], ["O", 0.8504, 0.9092, 0.8131], ["O", 0.0234, 0.2005, 0.9548], ["Ti", 0.1999, 0.8854, 0.8469], ["O", 0.5142, 0.5395, 0.7658], ["Ti", 0.4992, 0.6899, 0.6118], ["O", 0.9043, 0.2551, 0.7063], ["Ho", 0.2809, 0.9257, 0.7529], ["O", 0.7597, 0.5977, 0.7823], ["O", 0.8712, 0.8717, 0.9836], ["Ti", 0.991, 0.8944, 0.7424], ["O", 0.3523, 0.6421, 0.585], ["O", 0.5295, 0.3899, 0.6481], ["O", 0.764, 0.9874, 0.6294], ["O", 0.7182, 0.6781, 0.8583], ["O", 0.8198, 0.2392, 0.6319], ["Ti", 0.8353, 0.1013, 0.6673], ["O", 0.1625, 0.0977, 0.567], ["O", 0.5696, 0.7747, 0.5605], ["O", 0.6873, 0.039, 0.5476], ["O", 0.323, 0.99, 0.8274], ["O", 0.7349, 0.4775, 0.7039], ["Ti", 0.995, 0.4882, 0.565], ["O", 0.3651, 0.7814, 0.6548], ["Ti", 0.4689, 0.2578, 0.6165], ["Ti", 0.3243, 0.5727, 0.5295], ["Ti", 0.2352, 0.2668, 0.5584], ["O", 0.4922, 0.0629, 0.4941], ["O", 0.3755, 0.366, 0.4575], ["Ho", 0.1809, 0.7122, 0.6333], ["O", 0.4059, 0.2074, 0.5569], ["O", 0.68, 0.2613, 0.4974], ["Ti", 0.9826, 0.0516, 0.8264], ["O", 0.8449, 0.6975, 0.6667], ["Ti", 0.7648, 0.2916, 0.8556], ["O", 0.5238, 0.6225, 0.6737], ["Ti", 0.5094, 0.7847, 0.7007], ["Ti", 0.5905, 0.1719, 0.5331], ["Ti", 0.9907, 0.3056, 0.6397], ["Ti", 0.5047, 0.4662, 0.7053], ["Ti", 0.1368, 0.1389, 0.9171], ["O", 0.4747, 0.6478, 0.8394], ["O", 0.0935, 0.9265, 0.7965], ["Ho", 0.0992, 0.3861, 0.8378], ["O", 0.01, 0.4867, 0.504], ["Ti", 0.5189, 0.1345, 0.7168], ["O", 0.8454, 0.1303, 0.8458], ["Ti", 0.3976, 0.9472, 0.6367], ["Ti", 0.7185, 0.6688, 0.5524], ["Ti", 0.6195, 0.56, 0.8164], ["Ti", 0.6184, 0.127, 0.9179], ["Ti", 0.1818, 0.4744, 0.7258], ["O", 0.7123, 0.0267, 0.9523], ["O", 0.0859, 0.0125, 0.8756], ["O", 0.8701, 0.8776, 0.4587], ["O", 0.4466, 0.9559, 0.7036], ["O", 0.0149, 0.1158, 0.6431], ["O", 0.2597, 0.7685, 0.8075], ["O", 0.2624, 0.424, 0.5417], ["O", 0.2926, 0.2709, 0.6233], ["O", 0.5906, 0.9044, 0.8232], ["O", 0.7078, 0.1259, 0.7121], ["O", 0.4977, 0.1244, 0.6502], ["Ho", 0.7269, 0.0595, 0.7898], ["O", 0.7675, 0.2764, 0.7842], ["O", 0.9593, 0.698, 0.8471], ["O", 0.0048, 0.6953, 0.9507], ["O", 0.4737, 0.9816, 0.5832], ["O", 0.7307, 0.7025, 0.494], ["O", 0.6086, 0.1532, 0.8504], ["O", 0.1231, 0.3306, 0.6837], ["O", 0.344, 0.4478, 0.7065], ["O", 0.7539, 0.5493, 0.9503], ["O", 0.8856, 0.3794, 0.9854], ["O", 0.227, 0.6574, 0.4913], ["Ti", 0.7802, 0.6491, 0.7213], ["O", 0.2535, 0.043, 0.6559], ["Ti", 0.0313, 0.2169, 0.7496], ["O", 0.5231, 0.0837, 0.7726], ["Ti", 0.1272, 0.0073, 0.6147], ["O", 0.2406, 0.5693, 0.9615], ["O", 0.2229, 0.7848, 0.8943], ["O", 0.9015, 0.3928, 0.8594], ["O", 0.7295, 0.2576, 0.9112], ["O", 0.649, 0.4235, 0.844], ["Ti", 0.3648, 0.6415, 0.7908], ["Ho", 0.8776, 0.5675, 0.897], ["Ho", 0.56, 0.7822, 0.8863], ["O", 0.0614, 0.1957, 0.811], ["O", 0.5154, 0.2032, 0.9547], ["O", 0.8555, 0.3553, 0.4584], ["O", 0.3735, 0.8765, 0.9873], ["O", 0.1279, 0.8591, 0.7142], ["O", 0.0904, 0.6049, 0.583], ["O", 0.1525, 0.1213, 0.729], ["Ti", 0.1507, 0.6513, 0.9222], ["O", 0.5084, 0.9857, 0.8974], ["O", 0.3731, 0.3766, 0.9857], ["Ti", 0.2418, 0.2032, 0.681], ["O", 0.1407, 0.5961, 0.6928], ["Ti", 0.8402, 0.741, 0.8144], ["O", 0.1872, 0.2611, 0.885], ["Ti", 0.6439, 0.9209, 0.5854], ["Ti", 0.4943, 0.0276, 0.8391], ["O", 0.5315, 0.7289, 0.9513], ["O", 0.9248, 0.4508, 0.6306], ["O", 0.091, 0.5343, 0.8883]]}, "definitions": "The barrier for holes is the channel's valence edge less the insulator's, and that for electrons is the insulator's conduction edge less the channel's. By our own rule, the glass's valence edge passes over one filled level for every 20 anions, which in oxides usually puts it 0.2 to 0.7 eV under the highest, and with nitrogen can put it further. Its conduction edge passes over up to as many empty levels that are spread over fewer than ten atoms.", "notes_on_the_results": {"why_null": "Most of this design's stacks have no gap, so charge can cross their interfaces and pin the line-up. The mean barriers are left null, as are those of each stack with no gap."}, "run_times": ["r²SCAN and HSE06 on the channel's crystal in our DFT code (8 atoms): 26 s on 16 vCPUs (Intel Xeon).", "melt, quench and vibrations of the glass with PET-MAD, 6 runs (116 atoms): 2,146 to 2,711 s each on 4 vCPUs (AMD EPYC).", "r²SCAN relaxation of the glass in our DFT code, 6 runs (116 atoms): 405 to 907 s each on 16 vCPUs (AMD EPYC, Intel Xeon).", "levels of the glass in our DFT code, once with HSE06 and twice with dielectric-dependent PBE0, 6 runs (116 atoms): 540 to 1,099 s each on 16 vCPUs (AMD EPYC, Intel Xeon).", "melt and quench of the insulator on the channel with PET-MAD, 10 runs (220 atoms): 567 to 1,197 s each on 16 vCPUs (AMD EPYC, Intel Xeon).", "r²SCAN relaxation of the stack in our DFT code, 10 runs (220 atoms): 163 to 429 s each on 16 vCPUs (AMD EPYC, Intel Xeon)."]}